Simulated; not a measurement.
{"formula": "ZnP4", "space_group": "P4_12_12", "property": "piezoelectric response", "method": {"name": "r²SCAN, from the Berry phases and stresses of strained cells, the Born charges and the vibrations at Γ, at 0 K", "program": "dft", "known_error": "In our tests of r²SCAN on three crystals like wurtzite, d₃₃ was 2 to 20% from the measured one, and a soft crystal's coefficients, or those whose electrons' and atoms' parts largely cancel, can be much further off."}, "notes": ["The remaining notes are on the crystal's structure and ground state.", "The gap in r²SCAN is typically 20 to 30% too narrow, by our tests."], "structure": {"cell": {"a": 5.021, "c": 14.531}, "sites": [["Zn", "4a", 0.1969, 0.1969, 0], ["P", "8b", 0.0122, 0.8988, 0.1251], ["P", "8b", 0.0748, 0.6813, 0.799]], "relaxed_in": "r²SCAN", "starting_structure": "a calculated one from the Materials Project"}, "values": {"largest_longitudinal_e_C_per_m2": null, "largest_longitudinal_d_pC_per_N": null, "largest_shear_d_pC_per_N": null, "size_of_hydrostatic_d_pC_per_N": null, "largest_longitudinal_g_mV_m_per_N": null, "largest_thickness_coupling_k2_percent": null, "largest_shear_thickness_coupling_k2_percent": null, "largest_clamped_film_e31f_C_per_m2": null, "largest_harvesting_figure_GPa": null, "e_C_per_m2": null, "d_pC_per_N": null}, "ground_state": {"method": "r²SCAN", "program": "dft", "energy_above_hull_meV_per_atom": 49, "magnetic_order": "none"}, "notes_on_the_results": {"notes": ["No reliable coefficients were found. A vibration at Γ is imaginary, at 25i cm⁻¹, so in r²SCAN the crystal would distort, unless zero-point motion or heat holds it. The response to a strain is given only at a minimum. That vibration's kinetic energy is 98% Zn. Moving the atoms along the vibration at 25i cm⁻¹ would lower the space group to P2_12_12_1."]}, "run_times": {"this_property": ["r²SCAN DFPT Γ-point phonons, permittivity and Born charges with their ground state (20 atoms, 72 k-points, further k-points of its own for the field's response): 92 s on 16 vCPUs (AMD EPYC).", "r²SCAN DFPT Γ-point phonons with their ground state (20 atoms, 256 k-points): 2.6 min on 16 vCPUs (AMD EPYC).", "Together these used 66 vCPU-minutes."]}}